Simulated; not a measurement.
{"formula": "Ag2SiTeS4", "space_group": "P1", "property": "effective masses", "method": {"name": "r²SCAN+rVV10 without spin–orbit coupling or phonons, as the bare bands' conductivity masses, averaged over each edge's carriers at 300 K", "program": "The DFT code and BoltzTraP2 26.3.1", "known_error": "In our tests against HSE06 with spin–orbit coupling, r²SCAN's mean masses were 8% off for the electrons of 12 semiconductors and 13% off for the holes of nine, which were mostly too light."}, "notes": ["A carrier's mass is the harmonic mean over directions.", "The distance to the next band is the least at one k-point, among the states within 0.1 eV of the edge.", "Spin–orbit coupling on its heavy atoms can change the masses markedly.", "Coordinates of k are in the reciprocal axes of the conventional cell.", "The remaining notes are on the crystal's structure and ground state.", "r²SCAN+rVV10 puts Cu's and Ag's filled d levels too high, so such a compound's gap is typically 0.6 to 1.1 eV too narrow, and can close."], "caution": "The crystal's structure or ground state is in some doubt; see the notes after the results.", "structure": {"cell": {"a": 5.889, "b": 6.099, "c": 6.339, "alpha": 107.43, "beta": 114.64, "gamma": 106.56}, "sites": [["Ag", "1a", 0, 0, 0], ["Ag", "1a", -0.0415, 0.314, 0.5721], ["Si", "1a", 0.3673, 0.8743, 0.6655], ["Te", "1a", 0.6121, 0.4493, 0.2135], ["S", "1a", 0.0026, -0.1126, 0.3839], ["S", "1a", 0.3082, 0.8227, 0.9568], ["S", "1a", 0.4356, 0.5498, 0.5313], ["S", "1a", 0.7343, 0.2305, 0.8412]], "relaxed_in": "r²SCAN+rVV10", "starting_structure": "a calculated one from the Alexandria database"}, "values": {"electron_mass_mₑ": 0.83, "electron_masses_by_direction_mₑ": {"at 18° from the normal to the ac plane": 0.41, "at 16° from [10−1]": 1.3, "at 14° from [1−11]": 2.6}, "electron_density_of_states_mass_mₑ": 2.3, "effective_density_of_conduction_states_at_300_K_per_cm3": 8.7e+19, "conduction_bottom_at": "near k = (−0.06, 0.19, 0.29)", "distance_to_the_next_conduction_band_eV": 0.65, "hole_mass_mₑ": 1.1, "hole_masses_by_direction_mₑ": {"at 11° from [1−10]": 0.77, "at 10° from [111]": 1.0, "at 13° from [11−1]": 2.1}, "hole_density_of_states_mass_mₑ": 1.8, "effective_density_of_valence_states_at_300_K_per_cm3": 6.1e+19, "valence_top_at": "near k = (0.42, −0.21, 0.11)", "distance_to_the_next_valence_band_eV": 0.27}, "ground_state": {"method": "r²SCAN+rVV10", "program": "dft", "energy_above_hull_meV_per_atom": 59, "magnetic_order": "none"}, "notes_on_the_results": {"notes": ["The remaining notes are on the crystal's structure and ground state.", "The crystal's relaxation moved far from the starting structure."]}, "run_times": {"this_property": ["r²SCAN+rVV10 single point with band energies, 5 runs (8 atoms, 4×4×4 k-mesh): from 12 s (bands at 320 k-points) to 21 s (bands at 298 k-points) on 16 vCPUs (AMD EPYC), summing to 78 s.", "r²SCAN+rVV10 single point with band energies (8 atoms, 4×4×4 k-mesh, bands at 2 k-points): 16 s on 4 vCPUs (AMD EPYC).", "BoltzTraP2, band interpolation and Boltzmann transport (8 atoms, 4 bands, 694 irreducible k-points): 13 s on 4 vCPUs (AMD EPYC).", "Together these used 23 vCPU-minutes."]}}